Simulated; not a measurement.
{"formula": "MnC6N2H4Br2", "space_group": "P2_1", "property": "Bader charges", "method": {"name": "r²SCAN+rVV10, with Bader's analysis of the density", "program": "our DFT code", "known_error": "In our tests on over 100 crystals, our DFT code's and VASP's mean charges of an element differed by 0.01 e in the median, and by about 0.3 e at most, in perchlorates, where our DFT code's match a calculation with all the electrons."}, "notes": ["Sites are numbered by element in the order of the structure's list, and are given only where an element's atoms differ by 0.05 e or more.", "A Bader charge is not an oxidation state: in a salt it's usually smaller, and in an alloy it also counts how the atoms share the space.", "Our own script averages the atoms' charges, and gives any maximum of the density on a bond between two like atoms of a non-metal or metalloid to those atoms.", "The remaining notes are on the crystal's structure and ground state.", "Without a U, the gap in r²SCAN+rVV10 of a compound with moments on an open d shell can be several times too narrow.", "r²SCAN+rVV10 can choose the wrong magnetic order, or give one to a crystal that really has none."], "values": {"mean_charges_e": {"Mn": 1.41, "C": 0.36, "N": -1.35, "H": 0.12, "Br": -0.69}, "charges_of_unlike_sites_e": {"C1": 0.09, "C2": 0.96, "C3": 0.59, "C4": 0.54, "C5": -0.01, "C6": 0.01}, "mean_basin_volumes_Å3": {"Mn": 11.3, "C": 10.6, "N": 17.2, "H": 5.9, "Br": 37.6}}, "structure": {"cell": {"a": 3.795, "b": 16.433, "c": 7.052, "beta": 96.02}, "sites": [["Mn", "2a", 0.0302, 0, 0.117], ["C", "2a", 0.012, 0.2368, 0.7314], ["C", "2a", 0.0002, 0.6656, 0.1563], ["C", "2a", 0.0488, 0.812, 0.1858], ["C", "2a", 0.0345, 0.3788, 0.5361], ["C", "2a", 0.0908, 0.2337, 0.5418], ["C", "2a", 0.0995, 0.3064, 0.4441], ["N", "2a", -0.035, 0.3817, 0.7187], ["N", "2a", 0.0077, 0.6091, 0.0598], ["H", "2a", 0.1096, 0.8164, 0.0393], ["H", "2a", 0.0422, 0.4366, 0.4628], ["H", "2a", 0.1435, 0.176, 0.4759], ["H", "2a", 0.1607, 0.3084, 0.2978], ["Br", "2a", 0.4326, 0.563, 0.6608], ["Br", "2a", 0.4851, 0.9389, 0.8885]], "relaxed_in": "r²SCAN+rVV10", "starting_structure": "a measured one from the Crystallography Open Database"}, "ground_state": {"method": "r²SCAN+rVV10", "program": "our DFT code", "energy_above_hull_meV_per_atom": 248, "magnetic_order": "antiferromagnetic"}, "notes_on_the_results": {"notes": ["The basins leave out 5% of the cell, where the density is under 0.001 electrons per bohr³."]}, "run_times": {"this_property": ["Our DFT code, r²SCAN+rVV10 single point with Bader charges (60 atoms, 60 k-points, spin-polarised): 4.8 min on 16 vCPUs (AMD EPYC)."]}}